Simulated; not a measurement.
{"series": "Permittivity and gap: rutile TiO₂ with 2 Ga for Ti and 1 O vacancy in 8 formula units, in the lowest arrangement found, as a (110) film under biaxial strain", "what_changes": "the strain", "about": "These values are gathered from the members' own records, and the series may have further members that aren't given here. A pair of members is compared in the methods that have both. The methods disagree on it if two put it in opposite orders, each by more than any stated margin, and it's otherwise too close to tell if one is within that margin. Signs are counted likewise. A percentage is null where the mean size is within the margin. Agreement between methods doesn't show that they're right.", "quantities": [{"quantity": "1000 over the static permittivity normal to the film", "methods_and_checks": ["DFT in VASP at 0 K, in small ordered cells, from structures that the learned potential PET-MAD proposed. Each functional has its own relaxations. A ferroelectric cell's permittivity is that of one frozen domain. So a dopant or strain that makes it more polar can lower it here, and yet raise it at room temperature, by bringing the Curie point nearer. No such permittivity has a check against measurements. Of the checks against measurements that bear on such cells, r²SCAN+rVV10 passed 1 and missed 4, as the members' records say. It missed the check of changes with doping and alloying. A doped cell is one arrangement in one shape of cell, either of which can decide the sign of a change. Undoped rutile TiO₂ is much too soft here. Its permittivity in r²SCAN+rVV10 is about 270 along a and 440 along c, against a measured 90 and 167 at room temperature, and 115 and 251 at 4 K (Samara and Peercy). So it probably turns polar too readily with strain or dopants. In PBEsol even the stress-free crystal distorts, by its vibration at (½, ½, ¼), which the real one doesn't."], "agreement": {"margin": 0.4, "all methods": {"on_each_pair's_order": {"agree": 3, "disagree": 0}}}}, {"quantity": "1000 over the mean static permittivity", "methods_and_checks": ["DFT in VASP at 0 K, in small ordered cells, from structures that the learned potential PET-MAD proposed. Each functional has its own relaxations. A ferroelectric cell's permittivity is that of one frozen domain. So a dopant or strain that makes it more polar can lower it here, and yet raise it at room temperature, by bringing the Curie point nearer. No such permittivity has a check against measurements. Of the checks against measurements that bear on such cells, r²SCAN+rVV10 passed 1 and missed 4, as the members' records say. It missed the check of changes with doping and alloying. A doped cell is one arrangement in one shape of cell, either of which can decide the sign of a change. Undoped rutile TiO₂ is much too soft here. Its permittivity in r²SCAN+rVV10 is about 270 along a and 440 along c, against a measured 90 and 167 at room temperature, and 115 and 251 at 4 K (Samara and Peercy). So it probably turns polar too readily with strain or dopants. In PBEsol even the stress-free crystal distorts, by its vibration at (½, ½, ¼), which the real one doesn't."]}, {"quantity": "the permittivity between fields of ±1 MV/cm normal to the film", "methods_and_checks": ["DFT in VASP at 0 K, in small ordered cells, from structures that the learned potential PET-MAD proposed. Each functional has its own relaxations. Of the checks against measurements that bear on such cells, r²SCAN+rVV10 passed none and missed 1, as the members' records say. A doped cell is one arrangement in one shape of cell, either of which can decide the sign of a change."], "agreement": {"margin": 3.3, "all methods": {"on_each_pair's_order": {"agree": 3, "disagree": 0}}}}, {"quantity": "the gap, in eV", "methods_and_checks": ["DFT in VASP at 0 K, in small ordered cells, from structures that the learned potential PET-MAD proposed. Each functional has its own relaxations, but for the hybrids and any G₀W₀, which are on the r²SCAN+rVV10 structures. Of the checks against measurements that bear on such cells, HSE06 passed 1 and missed none, as the members' records say. A doped cell is one arrangement in one shape of cell, either of which can decide the sign of a change."], "agreement": {"margin": 0.02, "all methods": {"on_each_pair's_order": {"agree": 2, "disagree": 0, "too_close_to_tell": 1}}}}]}